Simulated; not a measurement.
{"formula": "Tb3DyN4", "space_group": "Pm-3m", "property": "refractive index and optical absorption", "method": {"name": "r²SCAN by independent particles, moved to HSE06's gap, without excitons, local fields, phonons or spin–orbit coupling", "program": "our DFT code", "known_error": "We have no test with 4f electrons held in the core, and in our tests on 54 other crystals with direct gaps over 1.2 eV, it missed the refractive index measured below the gap by 3% on average."}, "notes": ["The onsets share the error of HSE06's gap. In our tests on six semiconductors with 4f electrons in the core, HSE06's gap was narrower than the measured one, mostly an edge of absorption, by 0.35 eV on average and by up to 0.6.", "The remaining notes are on the crystal's structure and ground state.", "Tb and Dy are calculated as trivalent, with their 4f electrons held in the core, so those moments and levels are left out. Their PAW files are pslibrary's, regenerated with an added f projector that was set by agreement with VASP."], "caution": "Some of these results are doubtful; see the notes after them.", "values": {"refractive_index_at_long_wavelengths": 3.2, "electronic_permittivity": 10.2, "refractive_index_at_589_nm": 2.87, "abbe_number": null, "onset_of_direct_absorption_at_1_per_μm_eV": 1.06, "onset_above_band_gap_eV": 0.26, "onset_of_direct_absorption_at_10_per_μm_eV": 1.21, "direct_absorption_at_589_nm_per_μm": 22, "efficiency_of_an_ideal_solar_cell_0.5_μm_thick_by_direct_absorption_percent": 21.8}, "structure": {"cell": {"a": 4.917}, "sites": [["Tb", "3c", 0, 0.5, 0.5], ["Dy", "1a", 0, 0, 0], ["N", "1b", 0.5, 0.5, 0.5], ["N", "3d", 0.5, 0, 0]], "relaxed_in": "r²SCAN", "starting_structure": "a calculated one from the Alexandria database"}, "ground_state": {"method": "r²SCAN", "program": "our DFT code", "energy_above_hull_meV_per_atom": 1, "magnetic_order_without_4f_moments": "none"}, "notes_on_the_results": {"notes": ["Every transition is moved up by 0.48 eV, which makes the least direct gap 0.81 eV, as in HSE06. That is also its band gap.", "The transition across r²SCAN's least direct gap, at Γ, is forbidden or nearly so: its Kane energy 2|p|²/m is under 0.01 eV. The first transition at that point whose mean Kane energy is 1 eV or more lies 0.33 eV higher.", "Up to 8 eV, the mean ε₂, smoothed by 0.1 eV, has a peak of 6.9 at 1.4 eV.", "Light of 589 nm lies above the direct gap, so the index there is the real part of a complex one, which we haven't tested and which can change fast with the wavelength. The index doesn't rise from 656 nm to 486, where it is 2.98 and 2.70, so it has no Abbe number.", "Sunlight (AM1.5G) offers 54.1 mA/cm² above the band gap of 0.81 eV, of which a film 500 nm thick on a mirror, with no reflection at its front, absorbs 45.7. With only the radiative loss of a perfect absorber with that gap, a film's efficiency would be 21.8%. That is as uncertain as the absorption near the edge.", "The shift exceeds the gap that it corrects, so the strength of the absorption near the edge is uncertain. The 4f electrons of Tb and Dy are held in the core, so every transition from or to them is missing, and the real crystal can absorb light below these onsets.", "The remaining notes are on the crystal's structure and ground state.", "In r²SCAN, a gap as narrow as this crystal's is often half the real one, or less."]}, "run_times": {"this_property": ["Our DFT code, HSE06 single point (8 atoms, 128 k-points): 21 s on 16 vCPUs (Intel Xeon).", "Our DFT code, r²SCAN single point with independent-particle optics (8 atoms, 256 k-points, 78 bands, k·p interpolation between the k-points): 31 s on 4 vCPUs (Intel Xeon).", "Our DFT code, r²SCAN single point with independent-particle optics (8 atoms, 256 k-points, 1 k-point for the optics, 30 empty bands): 9 s on 4 vCPUs (Intel Xeon).", "Together these used 8.3 vCPU-minutes."]}}